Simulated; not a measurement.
{"formula": "Cs2NaSb", "space_group": "P6_3/mmc", "property": "electric field gradients and quadrupole couplings", "method": {"name": "r²SCAN+rVV10", "program": "dft", "known_error": "In our tests on 74 crystals, 83 quadrupole couplings of various elements lay typically 10% from the measured ones, and within 25% four times in five, though small ones can be far off."}, "notes": ["The gradients are for atoms at rest. Vzz is the tensor's principal value of largest size. A coupling is the size of eQVzz/h, for the isotope's tabulated quadrupole moment Q (Stone, IAEA, INDC(NDS)-0833, 2021).", "Spin–orbit coupling is left out, which can move the gradients at and beside Sb. In our tests it moved some heavy elements' by next to nothing, and Bi's in Bi₂Se₃ by over half.", "The remaining notes are on the crystal's structure and ground state.", "Without spin–orbit coupling, a narrow gap in r²SCAN+rVV10 of a compound of Sb, Te, Hg or Tl can be too wide as well as too narrow.", "With spin–orbit coupling a gap in r²SCAN+rVV10 is usually too narrow, so it needn't be nearer the real one than the gap without."], "structure": {"cell": {"a": 5.76, "c": 12.361}, "sites": [["Cs", "4f", "1/3", "2/3", 0.5858], ["Na", "2b", 0, 0, 0.25], ["Sb", "2c", "1/3", "2/3", 0.25]], "relaxed_in": "r²SCAN+rVV10", "starting_structure": "a calculated one, made by putting other elements into a structure from the Materials Project or the Crystallography Open Database and relaxing it with the learned potential PET-OMat"}, "values": {"sites": {"Cs": {"Vzz_1e21_V_per_m2": -2.44, "asymmetry": 0.0, "isotope": "133Cs", "quadrupole_coupling_size_MHz": 0.203, "highest_NQR_line_MHz": 0.043}, "Na": {"Vzz_1e21_V_per_m2": 1.73, "asymmetry": 0.0, "isotope": "23Na", "quadrupole_coupling_size_MHz": 4.35, "highest_NQR_line_MHz": 2.18}, "Sb": {"Vzz_1e21_V_per_m2": -3.32, "asymmetry": 0.0, "Vzz_axis": "along c", "isotope": "121Sb", "quadrupole_coupling_size_MHz": 43.6, "highest_NQR_line_MHz": 13.1}}}, "ground_state": {"method": "r²SCAN+rVV10", "program": "dft", "energy_above_hull_meV_per_atom": 0, "magnetic_order": "none"}, "notes_on_the_results": {"notes": ["By Löwdin's projections, Sb's p orbital along the axis of Vzz holds 1.37 electrons, and the two across it 1.36 each on average. These counts move charge from anions to cations, so they compare only between sites with like neighbours, and to about 0.03 electron. In our tests an imbalance of under 0.2 electron followed the gradient poorly."]}, "run_times": {"this_property": ["r²SCAN+rVV10 single point with electric field gradients (8 atoms, 147 k-points): 14 s on 4 vCPUs (Intel Xeon).", "r²SCAN+rVV10 single point (8 atoms, 147 k-points): 22 s on 4 vCPUs (Intel Xeon).", "Together these used 2.4 vCPU-minutes."]}}